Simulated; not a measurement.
{"formula": "Ca3Au2Sb", "space_group": "P-3m1", "property": "orbital make-up of the electronic states", "method": {"name": "r²SCAN, with Löwdin's projections of the states", "program": "our DFT code", "known_error": "In our tests on 61 crystals, our DFT code and VASP agreed within 0.05 eV on a centre and 1 point on a share nine times in ten, but another choice of orbitals often changes a share by 10 to 60% of itself, and typically moves a centre by 0.1 eV, or by 0.3 for an early metal's d and 0.7 for a metal's p."}, "notes": ["Our DFT code projects the states on free atoms' orbitals, made orthogonal by Löwdin's method, and our own script averages over energy, so counts and shares are approximate.", "A shell's centre is the mean energy of the middle 80% of its filled states, over all its element's atoms, and its marks are the means around their 10% and 90% points. Its count includes its share of the bonds, so a formally empty shell has one too.", "Energies are from the Fermi level, and states are counted down to −12 eV, or −17 for Sb 5s and Sb 5p. A shell may have gaps between its marks, so its centre is a mean and needn't be a level. Weight in a distant band can pull a mark far out, and the centre too.", "Densities of states are of both spins, and are converged to about 5%, except beside narrow peaks and in dips. Those at the Fermi level are averaged over about 0.1 eV, so beside a steep edge they take in its tail.", "The empty d shell of Ca is projected on for the shares, and not for the counts.", "The d shell of Ca is wide enough to take in part of the neighbours' states, so its weight at the Fermi level can be too high.", "These states are calculated without spin–orbit coupling, which would split Au 5d and Sb 5p."], "caution": "Some of these results are doubtful; see the notes after them.", "values": {"filled_shells": {"Au 5d": {"electrons_per_atom": 9.9, "centre_eV": -4.66, "lower_mark_eV": -5.2, "upper_mark_eV": -4.0}, "Sb 5s": {"electrons_per_atom": 1.8, "centre_eV": -9.55, "lower_mark_eV": -9.8, "upper_mark_eV": -7.3}, "Sb 5p": {"electrons_per_atom": 4.8, "centre_eV": -2.5, "lower_mark_eV": -4.6, "upper_mark_eV": -1.4}}, "states_at_the_fermi_level_per_eV_per_atom": 0.26, "mean_states_per_eV_per_atom_in_ranges_from_the_fermi_level": {"−1.5 to 0 eV": 0.22, "−0.3 to 0 eV": 0.22, "0 to 0.3 eV": 0.44, "0 to 1.5 eV": 0.51}, "shares_at_the_fermi_level_percent": {"Ca 3d": 46, "Sb 5p": 6, "Au 5d": 3, "Sb 5s": 1, "the rest": 44}, "states_at_the_fermi_level_per_eV_per_atom_of_its_element": {"Ca 3d": 0.24, "Au 5d": 0.024, "Sb 5s": 0.009, "Sb 5p": 0.1}}, "structure": {"cell": {"a": 5.145, "c": 13.41}, "sites": [["Ca", "2c", 0, 0, 0.2432], ["Ca", "2d", "1/3", "2/3", 0.082], ["Ca", "2d", "1/3", "2/3", 0.5798], ["Au", "1a", 0, 0, 0], ["Au", "1b", 0, 0, 0.5], ["Au", "2d", "1/3", "2/3", 0.8612], ["Sb", "2d", "1/3", "2/3", 0.3321]], "relaxed_in": "r²SCAN", "starting_structure": "a calculated one from the Alexandria database"}, "ground_state": {"method": "r²SCAN", "program": "our DFT code", "energy_above_hull_meV_per_atom": 57, "magnetic_order": "none"}, "notes_on_the_results": {"notes": ["Within 1.5 eV of the Fermi level the density of states, per eV and atom and averaged over about 0.1 eV, is highest (0.79) at the upper end of that range. Within 1.5 eV of the Fermi level it is lowest (0.11) at −1.00 eV.", "The rest of the states lies in shells that aren't named, such as most elements' outer s, or in no orbital, as between the atoms. At the Fermi level it is so large that the named shells are a poor description. Most metals' empty p shells aren't projected on, so their neighbours' counts and shares take in part of that weight."]}, "run_times": {"this_property": ["Our DFT code, r²SCAN single point with density of states, 2 runs (12 atoms, 192 k-points, 1,125-point k-mesh for the density of states): 22 to 31 s each on 16 vCPUs (AMD EPYC).", "Of these, the runs added for the analysis of the shells (methods run: r²SCAN) used 8.3 vCPU-minutes.", "Of these, the runs added for the analysis of the Fermi level (methods run: r²SCAN) used 5.9 vCPU-minutes.", "A calculation may also rest on runs that weren't added for it."]}}